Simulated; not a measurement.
{"formula": "Cu2ZnSnS4", "space_group": "I-4", "property": "cell", "units": {"volume": "Å³ per atom", "a": "Å", "c": "Å"}, "notes": ["The measured volume is a single paper's, mostly at room temperature, and other papers' can differ from it by 1 or 2%.", "A calculated cell leaves out zero-point and thermal expansion, unless its method names them.", "The starting structure is a measured one from the Crystallography Open Database, with 8 atoms in the primitive cell.", "A method without structure_from relaxed the crystal itself. Its time sums all of its runs on this crystal, with any search of magnetic orders. A method with structure_from starts from that ground state, whose runs its time leaves out, and so does one with relaxed_again_from, which then relaxes the crystal by its own method. Runs on elements and free atoms, which many crystals share, are mostly left out too. Machines differ, so like runs' times can differ severalfold. K-points are counted before symmetry."], "calculated": {"the local density approximation": [{"method": "LDA", "program": "our DFT code", "values": {"volume": 18.81, "a": 5.317, "c": 10.643}, "vCPU_hours": 0.09, "longest_run": "Our DFT code, LDA relaxation (8 atoms, 128 k-points, 5 steps): 13 s on 4 vCPUs (AMD EPYC)"}], "GGAs": [{"method": "AM05", "program": "VASP 6.6.1", "values": {"volume": 19.54, "a": 5.385, "c": 10.777}}, {"method": "BLYP", "program": "our DFT code", "values": {"volume": 21.82, "a": 5.591, "c": 11.168}, "vCPU_hours": 0.33, "longest_run": "Our DFT code, BLYP single point with band energies (8 atoms, 245 k-points, bands at 169 k-points): 59 s on 4 vCPUs (AMD EPYC)"}, {"method": "PBE", "program": "VASP 6.6.1", "values": {"volume": 20.46, "a": 5.471, "c": 10.938}}, {"method": "PBE", "program": "our DFT code", "values": {"volume": 20.43, "a": 5.467, "c": 10.938}, "vCPU_hours": 0.23, "longest_run": "Our DFT code, PBE single point with band energies (8 atoms, 245 k-points, bands at 242 k-points): 24 s on 4 vCPUs (AMD EPYC)"}, {"method": "PBEsol", "program": "our DFT code", "values": {"volume": 19.41, "a": 5.374, "c": 10.753}, "vCPU_hours": 0.097, "longest_run": "Our DFT code, PBEsol single point with band energies (8 atoms, 128 k-points, bands at 126 k-points): 14 s on 4 vCPUs (AMD EPYC)"}, {"method": "PBEsol", "program": "VASP 6.6.1", "values": {"volume": 19.42, "a": 5.375, "c": 10.758}}, {"method": "revPBE", "program": "our DFT code", "values": {"volume": 21.0, "a": 5.52, "c": 11.026}, "vCPU_hours": 0.23, "longest_run": "Our DFT code, revPBE single point (8 atoms, 600 k-points): 26 s on 4 vCPUs (AMD EPYC)"}, {"method": "RPBE", "program": "our DFT code", "values": {"volume": 21.22, "a": 5.54, "c": 11.066}, "vCPU_hours": 0.26, "longest_run": "Our DFT code, RPBE single point with band energies (8 atoms, 245 k-points, bands at 168 k-points): 58 s on 4 vCPUs (AMD EPYC)"}], "GGAs with dispersion forces": [{"method": "BEEF-vdW", "program": "VASP 6.6.1", "values": {"volume": 20.9, "a": 5.512, "c": 11.007}}, {"method": "optB86b-vdW", "program": "VASP 6.6.1", "values": {"volume": 20.0, "a": 5.429, "c": 10.856}}, {"method": "optB88-vdW", "program": "VASP 6.6.1", "values": {"volume": 20.42, "a": 5.468, "c": 10.926}}, {"method": "PBE+D3", "program": "our DFT code", "values": {"volume": 19.61, "a": 5.393, "c": 10.79}, "vCPU_hours": 0.12, "longest_run": "Our DFT code, PBE+D3 single point with band energies (8 atoms, 128 k-points, bands at 126 k-points): 37 s on 4 vCPUs (AMD EPYC)"}, {"method": "rev-vdW-DF2", "program": "VASP 6.6.1", "values": {"volume": 20.09, "a": 5.438, "c": 10.871}}, {"method": "revPBE+D3", "program": "our DFT code", "values": {"volume": 19.3, "a": 5.364, "c": 10.73}, "vCPU_hours": 0.1, "longest_run": "Our DFT code, revPBE+D3 relaxation (8 atoms, 128 k-points, 5 steps): 13 s on 4 vCPUs (AMD EPYC)"}, {"method": "rVV10", "program": "VASP 6.6.1", "values": {"volume": 20.73, "a": 5.496, "c": 10.981}}, {"method": "vdW-DF-cx", "program": "VASP 6.6.1", "values": {"volume": 19.68, "a": 5.399, "c": 10.799}}, {"method": "vdW-DF2", "program": "VASP 6.6.1", "values": {"volume": 22.36, "a": 5.637, "c": 11.256}}, {"method": "vdW-DF3-opt2", "program": "VASP 6.6.1", "values": {"volume": 19.98, "a": 5.428, "c": 10.851}}], "meta-GGAs": [{"method": "LAK", "program": "VASP 6.6.1", "values": {"volume": 20.85, "a": 5.51, "c": 10.991}}, {"method": "MS2", "program": "VASP 6.6.1", "values": {"volume": 19.94, "a": 5.422, "c": 10.849}}, {"method": "OFR2", "program": "VASP 6.6.1", "values": {"volume": 19.55, "a": 5.387, "c": 10.778}}, {"method": "r²SCAN", "program": "our DFT code", "values": {"volume": 19.83, "a": 5.414, "c": 10.823}, "vCPU_hours": 0.096, "longest_run": "Our DFT code, r²SCAN single point with band energies (8 atoms, 128 k-points, bands at 126 k-points): 25 s on 4 vCPUs (AMD EPYC)"}, {"method": "r²SCAN", "program": "VASP 6.6.1", "values": {"volume": 19.81, "a": 5.412, "c": 10.824}}, {"method": "r²SCAN", "program": "ABINIT 10.8.3", "values": {"volume": 19.87, "a": 5.417, "c": 10.832}}, {"method": "r²SCAN+D3", "program": "our DFT code", "values": {"volume": 19.49, "a": 5.383, "c": 10.763}, "vCPU_hours": 0.12, "longest_run": "Our DFT code, r²SCAN+D3 single point with band energies (8 atoms, 128 k-points, bands at 126 k-points): 47 s on 4 vCPUs (AMD EPYC)"}, {"method": "r²SCAN+D4", "program": "our DFT code", "values": {"volume": 19.58, "a": 5.391, "c": 10.779}, "vCPU_hours": 0.097, "longest_run": "Our DFT code, r²SCAN+D4 single point (8 atoms, 245 k-points): 24 s on 4 vCPUs (AMD EPYC)"}, {"method": "r²SCAN+rVV10", "program": "our DFT code", "values": {"volume": 19.57, "a": 5.391, "c": 10.778}, "vCPU_hours": 0.13, "longest_run": "Our DFT code, r²SCAN+rVV10 single point (8 atoms, 75 k-points, spin-polarised): 15 s on 4 vCPUs (AMD EPYC)"}, {"method": "SCAN", "program": "VASP 6.6.1", "values": {"volume": 19.69, "a": 5.4, "c": 10.803}}], "hybrid functionals": [{"method": "B3LYP", "program": "our DFT code", "values": {"volume": 21.23, "a": 5.545, "c": 11.049}, "vCPU_hours": 1.4, "longest_run": "Our DFT code, B3LYP single point (8 atoms, 4×4×4 k-mesh, spin-polarised): 63 s on 16 vCPUs (AMD EPYC)"}, {"method": "HSE06", "program": "our DFT code", "values": {"volume": 20.21, "a": 5.455, "c": 10.865}, "vCPU_hours": 1.4, "longest_run": "Our DFT code, HSE06 single point (8 atoms, 4×4×4 k-mesh, spin-polarised): 2.0 min on 16 vCPUs (Intel Xeon)"}, {"method": "HSE06+D3", "program": "our DFT code", "values": {"volume": 19.37, "a": 5.373, "c": 10.734}, "vCPU_hours": 1.2, "longest_run": "Our DFT code, HSE06+D3 relaxation (8 atoms, 4×4×4 k-mesh, 4 steps): 58 s on 16 vCPUs (Intel Xeon)"}, {"method": "HSEsol", "program": "our DFT code", "values": {"volume": 19.5, "a": 5.384, "c": 10.763}, "vCPU_hours": 1.8, "longest_run": "Our DFT code, HSEsol single point (8 atoms, 4×4×4 k-mesh): 1.7 min on 16 vCPUs (Intel Xeon)"}, {"method": "PBE0", "program": "our DFT code", "values": {"volume": 20.16, "a": 5.45, "c": 10.856}, "vCPU_hours": 1.0, "longest_run": "Our DFT code, PBE0 single point (8 atoms, 4×4×4 k-mesh, spin-polarised): 49 s on 16 vCPUs (AMD EPYC)"}, {"method": "r²SCAN0", "program": "our DFT code", "values": {"volume": 19.88, "a": 5.424, "c": 10.81}, "vCPU_hours": 1.5, "longest_run": "Our DFT code, r²SCAN0 single point (8 atoms, 4×4×4 k-mesh, spin-polarised): 2.1 min on 16 vCPUs (AMD EPYC)"}, {"method": "r²SCANh", "program": "our DFT code", "values": {"volume": 19.81, "a": 5.413, "c": 10.818}, "vCPU_hours": 1.2, "longest_run": "Our DFT code, r²SCANh single point with band energies (8 atoms, 5×5×5 k-mesh, bands at 1 k-point): 62 s on 16 vCPUs (Intel Xeon)"}]}, "without_a_value": [{"methods": ["revTPSS in VASP"], "why": "Our set-up doesn't run it."}, {"methods": ["r²SCAN-L in VASP"], "why": "Our set-up doesn't run it."}]}